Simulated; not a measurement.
{"formula": "Nb3Mn3N", "space_group": "I4_1md", "property": "magnetic moments under pressure", "method": {"name": "r²SCAN, from cells of slightly less and more volume with the shape and atoms relaxed, at 0 K", "program": "dft", "known_error": "In our tests of r²SCAN on three strongly magnetic metals, the net moment's fall with pressure was within 12% of the measured one in two of them, but three times too small in YFe₂, and in 29 crystals whose d ln m/d ln V was 1 or more, another meta-GGA found no magnetic order in half, and typically differed by a factor of two in the rest."}, "notes": ["r²SCAN can give V, Cr or Mn moments that are too large, or that the real metal lacks, and may then make it far too soft. In one test, on ten metals in which a third or more of the atoms were of those elements and had at least 1 μB, three bulk moduli were 24 to 43% below the measured ones, and the rest within 18%.", "The remaining notes are on the crystal's structure and ground state.", "r²SCAN can give a metal moments that are too large, or that the real one lacks, and can choose the wrong order.", "r²SCAN's large moments on Mn made several metals' volumes over 5% too large in our tests."], "values": {"log_moment_slope_with_log_volume": 1.54, "hydrostatic_bulk_modulus_GPa": 156}, "structure": {"cell": {"a": 8.228, "c": 11.615}, "sites": [["Nb", "4a", 0, 0, 0], ["Nb", "4a", 0, 0, 0.3779], ["Nb", "16c", 0.1842, 0.1885, 0.178], ["Mn", "8b", 0, 0.1689, 0.5942], ["Mn", "8b", 0, 0.2377, 0.8109], ["Mn", "8b", 0, 0.3403, 0.0041], ["N", "8b", 0, 0.2465, 0.306]], "relaxed_in": "r²SCAN", "starting_structure": "a calculated one from the Alexandria database"}, "ground_state": {"method": "r²SCAN", "program": "dft", "energy_above_hull_meV_per_atom": 0, "magnetic_order": "ferrimagnetic"}, "notes_on_the_results": {"notes": ["With 2% less and more volume (steps of 0.02 in ln V), and the shape and atoms relaxed, in the same magnetic order, the pressure changes by +3.22 and −3.03 GPa, which is a bulk modulus of 156 GPa. Each 1% of volume changes a by 0.33% and c by 0.34%.", "The integral of the spin density's size, which is 1.59 μB per atom, changes by −3.23% when squeezed and by +2.92% when stretched, so d ln m/d ln V is 1.54. The net moment changes by −0.073 and +0.055 μB per formula unit.", "The remaining notes are on the crystal's structure and ground state.", "The crystal's relaxation began in space group Fd-3m with 28 atoms in the primitive cell, and didn't keep that symmetry."]}, "run_times": {"this_property": ["r²SCAN relaxation in a fixed cell, 5 runs (28 atoms, 6×6×6 k-mesh, spin-polarised): from 2.8 min (3 steps) to 7.6 min (6 steps) on 16 vCPUs (Intel Xeon), summing to 26 min."]}}